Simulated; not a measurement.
{"formula": "BiVO4", "space_group": "C2", "property": "band gap", "method": {"name": "HSE06, without phonons or spin–orbit coupling, but for the values that name the coupling", "program": "dft"}, "notes": ["The change that spin–orbit coupling makes to the gap is from HSE06 made self-consistent with it.", "Coordinates of k are in the reciprocal axes of the conventional cell."], "structure": {"cell": {"a": 7.734, "b": 5.485, "c": 5.263, "beta": 123.84}, "sites": [["Bi", "2a", 0, 0, 0], ["V", "2b", 0, 0.4327, 0.5], ["O", "4c", 0.1212, 0.2621, 0.8354], ["O", "4c", 0.193, 0.6101, 0.5433]], "relaxed_in": "r²SCAN", "starting_structure": "a calculated one from the Materials Project"}, "values": {"band_gap_eV": 4.27, "gap_type": "indirect", "valence_top_at": "zone-boundary point k = (0, 0, 0.5)", "conduction_bottom_at": "zone-boundary point k = (1, 0, −0.5)", "least_direct_gap_eV": 4.38, "least_direct_gap_at": "zone-boundary point k = (1, 0, −0.5)", "band_gap_with_spin_orbit_eV": 3.88, "least_direct_gap_with_spin_orbit_eV": 4.04}, "ground_state": {"method": "r²SCAN", "program": "dft", "energy_above_hull_meV_per_atom": 51, "band_gap_eV": 3.26, "band_gap_with_spin_orbit_eV": 2.96, "magnetic_order": "none"}, "notes_on_the_results": {"notes": ["The remaining notes are on the crystal's structure and ground state.", "The crystal lies 51 meV per atom above another structure of this formula, one from the Materials Project in space group I4_1/a."], "on_the_method": {"known_error": "In our tests on 35 oxides of early transition metals to which it gave over 4 eV, HSE06's gap was always wider than the measured one, mostly an edge of absorption, by 1.0 eV on average."}}, "run_times": {"this_property": ["HSE06 single point with band energies, 2 runs (6 atoms): 8 s (60 k-points, bands at 5 k-points) and 8 s (45 k-points, bands at 4 k-points) on 16 vCPUs (AMD EPYC).", "HSE06+SOC single point with band energies (6 atoms, 45 k-points, bands at 4 k-points): 42 s on 16 vCPUs (AMD EPYC).", "Together these used 15 vCPU-minutes."]}}